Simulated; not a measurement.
{"formula": "ErAc2ScO6", "space_group": "P2_1/c", "property": "effective masses", "method": {"name": "r²SCAN without spin–orbit coupling or phonons, as the bare bands' conductivity masses, averaged over each edge's carriers at 300 K", "program": "Our DFT code and BoltzTraP2 26.3.1"}, "notes": ["A carrier's mass is the harmonic mean over directions.", "The distance to the next band is the least at one k-point, among the states within 0.1 eV of the edge.", "Spin–orbit coupling on its heavy atoms can change the masses markedly.", "Real 4f levels, which are left out, can lie within the gap, and then take the place of a band edge.", "The remaining notes are on the crystal's structure and ground state.", "Er is calculated as trivalent, with its 4f electrons held in the core, so their moment and levels are left out. Its PAW file is pslibrary's, regenerated with an added f projector that was set by agreement with VASP.", "The gap in r²SCAN is usually too narrow, but the 4f levels that are left out, above all Pr's and Tb's, can really lie inside a wide gap, and make the real one narrower still.", "The ground state's values with spin–orbit coupling are our DFT code's without it, plus the changes that VASP finds in r²SCAN, since our DFT code can't add it with our PAW files that hold 4f electrons in the core."], "caution": "Some of these results are doubtful; see the notes after them.", "structure": {"cell": {"a": 5.893, "b": 5.985, "c": 10.226, "beta": 124.99}, "sites": [["Er", "2a", 0, 0, 0], ["Sc", "2d", 0.5, 0, 0.5], ["Ac", "4e", 0.2602, 0.0405, 0.7501], ["O", "4e", 0.1622, 0.0313, 0.2564], ["O", "4e", 0.2637, 0.7015, 0.0499], ["O", "4e", 0.3507, 0.2124, 0.0512]], "relaxed_in": "r²SCAN", "starting_structure": "a calculated one from the Alexandria database"}, "values": {"electron_mass_mₑ": 1.2, "electron_masses_by_direction_mₑ": {"at 2° from the normal to the ab plane": 0.94, "along b": 1.1, "at 2° from a": 2.1}, "electron_density_of_states_mass_mₑ": 1.2, "effective_density_of_conduction_states_at_300_K_per_cm3": 3.3e+19, "conduction_bottom_at": "Γ", "distance_to_the_next_conduction_band_eV": 0.16, "hole_mass_mₑ": 3.6, "hole_masses_by_direction_mₑ": {"along b": 2.6, "at 3° from a": 4.1, "at 3° from the normal to the ab plane": 4.7}, "hole_density_of_states_mass_mₑ": 6.0, "effective_density_of_valence_states_at_300_K_per_cm3": 3.7e+20, "valence_top_at": "Γ", "distance_to_the_next_valence_band_eV": 0.0}, "ground_state": {"method": "r²SCAN", "program": "our DFT code", "energy_above_hull_meV_per_atom": 10, "magnetic_order_without_4f_moments": "none"}, "notes_on_the_results": {"on_the_method": {"known_error": "We have no test on bands as narrow as its holes', whose masses depend strongly on the functional, and whose real carriers often hop as small polarons."}}, "run_times": {"this_property": ["Our DFT code, r²SCAN single point with band energies, 5 runs (20 atoms, 36 k-points): from 17 s (bands at 63 k-points) to 2.0 min (bands at 320 k-points) on 16 vCPUs (Intel Xeon), summing to 6.0 min.", "Our DFT code, r²SCAN single point with band energies (20 atoms, 36 k-points, bands at 22 k-points): 27 s on 4 vCPUs (Intel Xeon).", "BoltzTraP2, band interpolation and Boltzmann transport (20 atoms, 11 bands, 597 irreducible k-points): 29 s on 4 vCPUs (AMD EPYC).", "Together these used 1.7 vCPU-hours."]}}